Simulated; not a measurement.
{"material": "amorphous SiO₂/largely crystalline HfO₂ with an oxide layer of 50% In and 50% Li", "family": "dipole layers between amorphous silica and largely crystalline hafnia", "design": {"dopant": "Li", "codopant": "In", "share": 50}, "added_cations_1e14_per_cm2": {"In": 3.63, "Li": 3.63}, "method": "Learned potentials made this structure. NEP89 quenched the two films, and PET-MAD relaxed them, and then, with every mass set to 25 u, melted the middle of the stack at 5000 K, held it at 3200 K for 4.5 ps, cooled it to 1400 K in 9 ps and then to 100 K, and relaxed it. r²SCAN at 500 eV (PAW, Γ point, dipole correction) then relaxed it for up to 12 steps, towards 0.12 eV/Å. Atoms tagged 0 stayed where the potentials put them, and those tagged 2 moved as one body. The undoped stacks' and crystalline oxides' values were calculated beforehand in the DFT code, with the same PAW files. A threshold shift is the vacuum step of a blank, which is the same stack with a layer of HfO₂, less this stack's.", "check_against_measurements": "This method missed its check: for six elements, differences between mean shifts were 0.32 V off, where 0.25 was allowed and predicting no change gives 0.44. That supports a large change's direction, and not its size. The other quantities are unchecked. No measured shift was compared for In. No measured shift was compared for Li.", "limits": "There is no silicon channel, gate metal or fixed charge, and the layer was put at the interface by hand. The potentials have no explicit long-range electrostatics. PET-MAD's energies favour large dipoles more than r²SCAN's do, so it probably exaggerates differences between layers. The slab's free faces can set its gap. The melt's height is fixed by an assumed volume for each oxide, which the added thickness mostly repeats.", "note": "This is one small glass. Its step scatters from glass to glass by 0.6 to 1.2 V, depending on the layer, so only the mean of many is a prediction. A state's shares are as the DFT code divides it among the atoms, and another division would give other shares.", "zero_of_the_shifts": "The blank only adds HfO₂ to HfO₂, which should shift nothing, yet its vacuum step lies 0.26 ± 0.05 V from that of the stack with no layer, for an unknown cause. So the zero of these shifts is unsure by about that much, and those from the blank were mostly more negative than the measured ones.", "threshold_shift_of_all_cells_V": {"mean": -0.662, "standard_error": 0.074, "cells": 127, "mean_from_the_stack_with_no_layer": -0.394}, "r2SCAN": {"vacuum_step_hafnia_less_silica_eV": -0.039, "slab_gap_eV": 3.2, "highest_filled_state_shares": {"O": 0.95, "Si": 0.0, "Hf": 0.04, "Li": 0.0, "In": 0.0}, "lowest_empty_state_shares": {"O": 0.52, "Si": 0.04, "Hf": 0.09, "Li": 0.01, "In": 0.35}, "threshold_shift_V": -1.605, "largest_force_left_eV_per_angstrom": 0.109, "dopants": {"In": {"effective_coordination_number": 4.64, "oxygen_bond_angstrom": 2.109, "share_of_its_oxygens_on_Si": 0.5, "share_of_its_oxygens_on_Hf": 0.7}, "Li": {"effective_coordination_number": 3.5, "oxygen_bond_angstrom": 2.036, "share_of_its_oxygens_on_Si": 0.59, "share_of_its_oxygens_on_Hf": 0.47}}, "Si_O_Si_bridges": 42, "oxygens_on_one_Si": 12, "O_O_bonds": 0}, "structure_from_the_learned_potentials": {"cell_angstrom": [10.5, 10.5, 28.0], "elements": "O O O O O O Si Si Si O O O Si O Si Si Si Si O O O O O Si O O O Si O O Si O O O Si O O O Si O O Si O O O O O Si Si O Si O O O O O Si O O Si O Si O Si Si Si O O Si O O O O Hf Hf O Hf Hf O O Hf O O O Hf O O O O O O O Hf O Hf O O O O O Hf Hf O O O Hf Hf Hf O Hf O Hf O O O Hf O Hf O O O O O Hf O O O O O Hf O O Hf O Hf O O O Hf O O Hf Hf O O O Li Li In In O O In O O Li O Li In O", "tags": "1100110000001101000110000111010110110110110000010000101110000101010101111222211212222121212221212122212221121111211212122121111222121111111122121111111111111111", "positions_angstrom": [[0.91, 4.136, 10.578], [3.381, 5.172, 10.327], [2.245, 6.961, 5.854], [9.739, 0.756, 5.067], [1.481, 0.952, 10.844], [6.901, 3.692, 15.603], [4.377, 3.445, 6.635], [8.325, 4.834, 6.416], [2.793, 5.748, 6.782], [3.972, 4.904, 6.003], [1.731, 2.239, 8.706], [9.006, 8.667, 5.395], [2.316, 7.613, 11.727], [2.392, 7.505, 18.196], [6.05, 4.673, 8.644], [8.94, 1.253, 12.587], [5.438, 9.182, 6.472], [8.047, 7.608, 6.192], [8.058, 1.578, 6.838], [3.698, 0.424, 9.335], [3.515, 7.664, 10.583], [2.16, 9.079, 7.605], [0.265, 2.458, 6.644], [9.608, 6.411, 8.427], [4.755, 3.789, 8.196], [6.792, 3.914, 9.944], [2.507, 4.215, 12.593], [0.695, 10.077, 11.157], [3.973, 8.956, 5.796], [9.919, 5.12, 12.541], [6.451, 1.424, 6.716], [8.426, 2.382, 11.428], [2.732, 6.889, 13.127], [10.213, 9.863, 7.274], [0.054, 5.486, 11.131], [3.281, 2.675, 10.686], [1.187, 9.284, 5.197], [5.55, 6.11, 9.273], [2.811, 5.354, 13.712], [9.506, 5.06, 7.528], [9.476, 5.911, 9.971], [2.521, 4.041, 11.005], [5.422, 9.258, 8.115], [1.712, 4.614, 7.254], [3.032, 2.526, 6.522], [6.487, 8.022, 6.065], [5.645, 2.652, 6.004], [3.979, 6.452, 9.567], [9.346, 2.083, 5.978], [3.34, 6.514, 8.095], [2.411, 8.58, 6.069], [6.914, 4.845, 7.263], [1.618, 9.056, 12.003], [8.411, 7.38, 7.801], [0.403, 9.42, 9.721], [9.83, 0.082, 11.842], [2.634, 1.488, 9.834], [0.404, 7.352, 8.198], [8.251, 6.157, 5.479], [1.647, 2.975, 7.276], [6.047, 0.08, 5.912], [7.675, 5.18, 15.806], [5.942, 1.275, 8.249], [6.968, 3.302, 11.485], [10.173, 9.781, 5.654], [5.301, 0.044, 9.122], [8.738, 3.546, 5.494], [6.028, 10.288, 10.495], [0.667, 8.96, 8.218], [5.703, 2.416, 12.06], [5.383, 1.292, 14.534], [2.313, 2.412, 18.391], [7.25, 5.282, 17.376], [2.074, 4.562, 21.4], [9.071, 4.556, 21.406], [0.322, 0.42, 21.109], [0.327, 7.145, 22.502], [5.756, 9.346, 17.581], [5.399, 7.7, 18.732], [7.325, 5.671, 21.122], [3.733, 0.027, 14.969], [7.325, 0.422, 21.115], [5.576, 6.002, 22.933], [0.306, 3.142, 20.918], [3.823, 1.892, 22.501], [9.135, 5.157, 15.226], [2.072, 0.752, 22.918], [4.867, 8.73, 15.82], [5.571, 3.19, 22.886], [6.908, 6.297, 14.918], [2.082, 8.445, 22.865], [3.841, 8.394, 20.913], [0.318, 1.894, 22.5], [7.656, 0.593, 13.25], [3.832, 7.148, 22.501], [9.116, 6.111, 19.496], [9.078, 8.443, 22.878], [10.495, 8.214, 17.784], [2.078, 6.006, 22.924], [2.066, 3.192, 22.868], [5.578, 9.807, 21.397], [0.475, 6.347, 18.842], [9.074, 0.747, 22.926], [3.827, 0.422, 21.107], [5.582, 8.444, 22.876], [1.762, 9.317, 17.63], [3.864, 6.358, 18.986], [5.577, 4.556, 21.409], [5.428, 4.945, 19.304], [7.396, 1.304, 19.068], [8.898, 2.431, 18.561], [5.509, 3.256, 14.2], [5.569, 0.747, 22.924], [0.213, 4.718, 17.828], [5.566, 2.316, 18.52], [7.321, 1.894, 22.508], [7.545, 8.262, 17.422], [9.073, 9.806, 21.399], [4.346, 5.694, 17.101], [9.08, 6.0, 22.93], [3.831, 3.143, 20.92], [1.803, 4.939, 14.879], [3.829, 5.669, 21.116], [9.046, 9.61, 17.362], [0.385, 0.44, 17.401], [5.592, 10.378, 19.345], [7.19, 0.338, 17.226], [9.065, 3.19, 22.884], [7.319, 3.14, 20.923], [2.076, 9.811, 21.393], [2.329, 10.206, 19.314], [0.324, 5.668, 21.116], [5.546, 4.002, 17.413], [1.883, 9.629, 15.627], [3.749, 1.212, 18.967], [8.763, 10.228, 19.272], [2.374, 1.454, 14.663], [2.156, 5.28, 19.42], [0.537, 0.768, 15.341], [3.923, 0.094, 17.251], [0.321, 8.393, 20.916], [7.33, 7.147, 22.508], [0.325, 2.786, 18.075], [7.331, 8.392, 20.918], [4.409, 3.298, 15.924], [7.018, 4.289, 12.771], [10.224, 2.574, 10.325], [8.172, 5.647, 13.328], [5.72, 0.314, 12.44], [4.989, 6.768, 15.41], [9.291, 10.249, 15.456], [9.981, 1.97, 13.646], [7.294, 6.781, 18.99], [1.131, 6.682, 11.126], [4.392, 5.206, 14.08], [2.543, 3.133, 15.816], [4.166, 9.775, 13.223], [7.519, 0.587, 15.168], [0.012, 3.982, 14.349], [0.386, 2.678, 16.059]]}, "structure_after_r2SCAN": {"cell_angstrom": [10.5, 10.5, 28.0], "elements": "O O O O O O Si Si Si O O O Si O Si Si Si Si O O O O O Si O O O Si O O Si O O O Si O O O Si O O Si O O O O O Si Si O Si O O O O O Si O O Si O Si O Si Si Si O O Si O O O O Hf Hf O Hf Hf O O Hf O O O Hf O O O O O O O Hf O Hf O O O O O Hf Hf O O O Hf Hf Hf O Hf O Hf O O O Hf O Hf O O O O O Hf O O O O O Hf O O Hf O Hf O O O Hf O O Hf Hf O O O Li Li In In O O In O O Li O Li In O", "tags": "1100110000001101000110000111010110110110110000010000101110000101010101111222211212222121212221212122212221121111211212122121111222121111111122121111111111111111", "positions_angstrom": [[1.092, 4.25, 10.525], [3.575, 5.272, 10.384], [2.245, 6.961, 5.854], [9.739, 0.756, 5.067], [1.544, 1.05, 10.849], [7.127, 4.065, 15.455], [4.377, 3.445, 6.635], [8.325, 4.834, 6.416], [2.793, 5.748, 6.782], [3.972, 4.904, 6.003], [1.731, 2.239, 8.706], [9.006, 8.667, 5.395], [2.436, 7.742, 11.612], [2.626, 7.931, 18.019], [6.05, 4.673, 8.644], [9.104, 1.427, 12.52], [5.438, 9.182, 6.472], [8.047, 7.608, 6.192], [8.058, 1.578, 6.838], [3.726, 0.445, 9.337], [3.634, 7.798, 10.47], [2.16, 9.079, 7.605], [0.265, 2.458, 6.644], [9.608, 6.411, 8.427], [4.755, 3.789, 8.196], [6.895, 3.976, 9.863], [2.668, 4.319, 12.588], [0.763, 10.164, 11.127], [3.973, 8.956, 5.796], [10.14, 5.284, 12.481], [6.451, 1.424, 6.716], [8.599, 2.507, 11.312], [2.867, 7.031, 12.994], [10.213, 9.863, 7.274], [0.228, 5.597, 11.052], [3.38, 2.749, 10.621], [1.187, 9.284, 5.197], [5.618, 6.163, 9.186], [3.032, 5.528, 13.633], [9.506, 5.06, 7.528], [9.549, 5.929, 9.968], [2.682, 4.132, 11.003], [5.422, 9.258, 8.115], [1.712, 4.614, 7.254], [3.032, 2.526, 6.522], [6.487, 8.022, 6.065], [5.645, 2.652, 6.004], [4.072, 6.532, 9.525], [9.346, 2.083, 5.978], [3.34, 6.514, 8.095], [2.411, 8.58, 6.069], [6.914, 4.845, 7.263], [1.723, 9.16, 11.937], [8.411, 7.38, 7.801], [0.445, 9.495, 9.7], [9.912, 0.165, 11.823], [2.697, 1.545, 9.827], [0.404, 7.352, 8.198], [8.251, 6.157, 5.479], [1.647, 2.975, 7.276], [6.047, 0.08, 5.912], [7.895, 5.563, 15.602], [5.942, 1.275, 8.249], [7.153, 3.428, 11.403], [10.173, 9.781, 5.654], [5.324, 0.043, 9.128], [8.738, 3.546, 5.494], [6.092, 10.304, 10.477], [0.667, 8.96, 8.218], [5.864, 2.591, 11.962], [5.578, 1.565, 14.447], [2.573, 2.825, 18.078], [7.465, 5.728, 17.157], [2.318, 5.124, 21.207], [9.315, 5.118, 21.213], [0.566, 0.983, 20.915], [0.571, 7.708, 22.308], [5.982, 9.743, 17.415], [5.618, 8.132, 18.571], [7.569, 6.233, 20.928], [3.903, 0.347, 14.856], [7.569, 0.984, 20.922], [5.82, 6.564, 22.739], [0.55, 3.704, 20.724], [4.067, 2.455, 22.308], [9.362, 5.533, 15.051], [2.316, 1.315, 22.725], [5.113, 9.077, 15.656], [5.815, 3.752, 22.693], [7.127, 6.636, 14.657], [2.326, 9.008, 22.671], [4.085, 8.957, 20.72], [0.562, 2.456, 22.307], [7.8, 0.818, 13.184], [4.076, 7.71, 22.308], [9.347, 6.42, 19.254], [9.322, 9.005, 22.685], [10.722, 8.601, 17.647], [2.322, 6.568, 22.731], [2.309, 3.754, 22.674], [5.821, 10.369, 21.204], [0.704, 6.738, 18.625], [9.318, 1.31, 22.733], [4.07, 0.984, 20.913], [5.826, 9.006, 22.683], [1.98, 9.732, 17.496], [4.091, 6.789, 18.771], [5.821, 5.119, 21.216], [5.698, 5.423, 19.104], [7.625, 1.75, 18.86], [9.101, 2.894, 18.34], [5.728, 3.524, 14.096], [5.812, 1.309, 22.731], [0.484, 5.111, 17.588], [5.803, 2.764, 18.345], [7.565, 2.456, 22.315], [7.78, 8.652, 17.287], [9.317, 10.369, 21.206], [4.569, 6.102, 16.891], [9.324, 6.562, 22.737], [4.075, 3.705, 20.727], [2.06, 5.195, 14.842], [4.073, 6.232, 20.923], [9.277, 9.994, 17.222], [0.593, 0.819, 17.244], [5.824, 10.829, 19.144], [7.428, 0.726, 17.042], [9.308, 3.753, 22.691], [7.563, 3.702, 20.73], [2.319, 10.374, 21.2], [2.557, 10.698, 19.13], [0.567, 6.23, 20.922], [5.788, 4.434, 17.233], [2.077, 9.962, 15.487], [3.996, 1.656, 18.757], [9.013, 10.712, 19.092], [2.578, 1.809, 14.552], [2.398, 5.696, 19.21], [0.736, 1.096, 15.187], [4.152, 0.458, 17.076], [0.565, 8.955, 20.722], [7.573, 7.71, 22.315], [0.542, 3.204, 17.919], [7.575, 8.954, 20.725], [4.651, 3.641, 15.79], [7.248, 4.461, 12.639], [10.46, 2.64, 10.317], [8.371, 5.9, 13.138], [5.879, 0.512, 12.384], [5.218, 7.122, 15.172], [9.516, 10.558, 15.296], [10.178, 2.198, 13.487], [7.514, 7.159, 18.802], [1.266, 6.82, 10.961], [4.636, 5.461, 13.882], [2.779, 3.436, 15.832], [4.272, 10.028, 13.114], [7.712, 0.864, 15.075], [0.244, 4.287, 14.281], [0.529, 3.003, 15.911]]}, "run_times": ["melt and quench of 2 cells with the learned potential PET-MAD, 64 runs (160 atoms): 4,083 to 8,524 s each on 4 vCPUs (AMD EPYC).", "r²SCAN relaxation, 127 runs (160 atoms): 105 to 904 s each on 16 vCPUs (AMD EPYC, Intel Xeon).", "HSE06 single point, 4 runs (160 atoms): 442 to 1,433 s each on 16 vCPUs (AMD EPYC, Intel Xeon)."]}